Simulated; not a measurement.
{"formula": "Sr2AgBiS4", "space_group": "P2/m", "property": "phonon spectrum", "method": {"name": "harmonic phonons by finite displacements in r²SCAN+rVV10", "program": "Our DFT code for the forces and phonopy 4.13 for the interpolation, with our own scripts for the force constants and sums", "known_error": "In our tests of r²SCAN, 11 of 136 crystals with a measured structure had an imaginary mode, and in 7 crystals whose lowest mode was at 20i to 73i cm⁻¹, VASP's lay within 9 cm⁻¹ of it."}, "notes": ["The force constants are from frozen waves at 8 distinct wavevectors, on a superlattice that is at least 8 Å across.", "The LO–TO splitting is from Born charges and ε∞ found by perturbation theory in our DFT code with r²SCAN.", "The optical frequencies at Γ are without the shift of the longitudinal modes.", "The zone's boundary is listed only where a wave doubles the cell.", "The dispersion's lines are in the reciprocal axes of the conventional cell, and run from Γ up to the wave that doubles the primitive cell. A point with * is interpolated, which is least sure for the lowest branches, and can make a real mode imaginary. At ζ = 0 the longitudinal modes have their shift for that direction. On a superlattice under 10 Å across, a low mode with * can be off by half or more, as one was in our test of HfVGe.", "A negative frequency is an imaginary one.", "Wavevectors q are in the reciprocal axes of the conventional cell.", "The vibrations are calculated without spin–orbit coupling, which can shift them with such heavy atoms.", "The remaining notes are on the crystal's structure and ground state.", "r²SCAN+rVV10 puts Cu's and Ag's filled d levels too high, so such a compound's gap is typically 0.6 to 1.1 eV too narrow, and can close.", "With spin–orbit coupling a gap in r²SCAN+rVV10 is usually too narrow, so it needn't be nearer the real one than the gap without."], "caution": "Some of these results are doubtful; see the notes after them.", "structure": {"cell": {"a": 7.003, "b": 4.157, "c": 7.197, "beta": 109.83}, "sites": [["Ag", "1a", 0, 0, 0], ["Sr", "1e", 0.5, 0.5, 0], ["Sr", "1g", 0.5, 0, 0.5], ["Bi", "1f", 0, 0.5, 0.5], ["S", "2m", 0.2368, 0, 0.7427], ["S", "2n", 0.2344, 0.5, 0.249]], "relaxed_in": "r²SCAN+rVV10", "starting_structure": "a calculated one from the Alexandria database"}, "values": {"has_imaginary_modes": true, "most_imaginary_frequency_cm-1": -19, "most_imaginary_at": "Γ", "highest_frequency_cm-1": 287, "optical_frequencies_at_gamma_cm-1": [-19, 10, 42, 49, 57, 84, 100, 123, 146, 154, 163, 166, 167, 185, 190, 195, 218, 219, 226, 234, 276], "highest_longitudinal_frequency_at_gamma_cm-1": 283, "frequencies_at_zone_boundary_cm-1": {"q = (1/2, 0, 0)": [-14, 12, 36, 41, 54, 56, 80, 86, 93, 98, 110, 138, 154, 160, 171, 174, 187, 192, 213, 226, 229, 240, 261, 287], "q = (1/2, 1/2, 1/2)": [-12, 18, 36, 40, 57, 66, 82, 90, 91, 105, 148, 150, 154, 155, 167, 173, 191, 212, 214, 214, 215, 216, 236, 273], "q = (0, 1/2, 0)": [-12, 38, 45, 47, 59, 86, 86, 91, 108, 108, 134, 144, 148, 161, 172, 194, 198, 206, 210, 216, 218, 228, 237, 262], "q = (1/2, 1/2, 0)": [-11, 45, 46, 52, 57, 66, 88, 103, 117, 117, 123, 135, 144, 184, 185, 186, 189, 198, 210, 221, 222, 229, 232, 262], "q = (0, 1/2, 1/2)": [-11, 20, 41, 57, 75, 80, 82, 100, 103, 104, 139, 143, 145, 184, 184, 190, 194, 194, 212, 220, 220, 225, 232, 262], "q = (1/2, 0, 1/2)": [15, 23, 33, 38, 46, 57, 67, 74, 80, 114, 116, 140, 154, 161, 170, 183, 186, 187, 209, 218, 227, 229, 265, 274], "q = (0, 0, 1/2)": [16, 25, 27, 34, 54, 62, 76, 90, 96, 100, 117, 128, 158, 159, 168, 172, 175, 195, 218, 219, 230, 234, 280, 281]}, "dispersion_cm-1": {"(ζ, 0, 0)": {"ζ = 0": [-19, 0, 0, 0, 10, 42, 49, 57, 84, 104, 126, 149, 155, 163, 167, 184, 185, 195, 218, 219, 226, 234, 276, 278], "ζ = 1/8*": [-17, 8, 16, 20, 27, 44, 50, 60, 83, 104, 125, 148, 156, 165, 166, 181, 184, 195, 216, 221, 226, 234, 272, 281], "ζ = 1/4*": [-15, 10, 29, 33, 46, 54, 55, 68, 84, 102, 121, 144, 158, 164, 166, 179, 182, 196, 214, 224, 227, 236, 268, 284], "ζ = 3/8*": [-14, 12, 34, 39, 53, 55, 75, 76, 89, 100, 115, 140, 156, 162, 167, 178, 183, 195, 213, 226, 228, 238, 263, 286], "ζ = 1/2": [-14, 12, 36, 41, 54, 56, 80, 86, 93, 98, 110, 138, 154, 160, 171, 174, 187, 192, 213, 226, 229, 240, 261, 287]}, "(0, ζ, 0)": {"ζ = 0": [-19, 0, 0, 0, 25, 42, 57, 79, 84, 99, 123, 146, 155, 163, 166, 185, 190, 195, 218, 219, 226, 234, 276, 280], "ζ = 1/8*": [-19, 21, 25, 29, 43, 48, 58, 83, 97, 99, 121, 144, 160, 166, 167, 189, 191, 194, 217, 218, 220, 231, 268, 279], "ζ = 1/6*": [-19, 27, 32, 33, 45, 59, 61, 87, 98, 105, 120, 142, 161, 167, 170, 191, 192, 195, 212, 217, 218, 228, 262, 278], "ζ = 1/4*": [-18, 34, 39, 43, 52, 60, 77, 97, 102, 116, 121, 137, 159, 168, 178, 193, 195, 199, 205, 216, 217, 223, 251, 274], "ζ = 3/8*": [-14, 39, 45, 46, 60, 71, 85, 96, 107, 123, 125, 138, 153, 162, 178, 189, 201, 203, 212, 214, 215, 222, 240, 267], "ζ = 1/2": [-12, 38, 45, 47, 59, 86, 86, 91, 108, 108, 134, 144, 148, 161, 172, 194, 198, 206, 210, 216, 218, 228, 237, 262]}, "(0, 0, ζ)": {"ζ = 0": [0, 0, 0, 10, 17, 49, 56, 58, 84, 101, 124, 155, 155, 163, 166, 167, 185, 195, 217, 218, 226, 234, 276, 282], "ζ = 1/8*": [8, 13, 19, 19, 26, 51, 57, 61, 83, 101, 123, 153, 156, 163, 166, 167, 184, 195, 211, 223, 226, 234, 276, 282], "ζ = 1/4*": [11, 20, 27, 28, 46, 58, 61, 70, 82, 102, 121, 147, 159, 161, 165, 169, 181, 196, 208, 226, 228, 232, 278, 282], "ζ = 3/8*": [15, 24, 28, 32, 53, 62, 71, 84, 86, 102, 117, 136, 159, 159, 166, 171, 177, 195, 211, 224, 229, 233, 279, 281], "ζ = 1/2": [16, 25, 27, 34, 54, 62, 76, 90, 96, 100, 117, 128, 158, 159, 168, 172, 175, 195, 218, 219, 230, 234, 280, 281]}}, "density_of_states": {"bin_width_cm-1": 20, "percent_of_modes": [2, 7, 8, 8, 8, 8, 5, 6, 9, 11, 12, 8, 1, 5, 1], "percent_imaginary": 2.7}, "mean_frequency_cm-1": null, "zero_point_energy_meV_per_atom": null, "vibrational_entropy_J_per_K_mol_atoms": null, "isochoric_heat_capacity_J_per_K_mol_atoms": null}, "ground_state": {"method": "r²SCAN+rVV10", "program": "our DFT code", "energy_above_hull_meV_per_atom": 76, "magnetic_order": "none"}, "notes_on_the_results": {"notes": ["There are imaginary modes at 6 of the 8 wavevectors that were calculated. The lowest calculated mode is 19i cm⁻¹ at Γ. It has 70% of its kinetic energy on Ag and 15% on Bi. Ag moves furthest. So the crystal would probably distort at 0 K, unless zero-point motion prevents it. Heat can make such a structure stable, which harmonic phonons can't show.", "The sums over the modes don't count as values, since they need every mode to be real. With every imaginary mode, which is 2.7% of all, taken as a real one of the same size, the sums over the zone give a mean frequency of 140 cm⁻¹, a zero-point energy of 26.0 meV per atom, and at 298 K an entropy of 41.2 and a heat capacity of 23.8 J/(K·mol of atoms)."]}, "run_times": {"this_property": ["Our DFT code, r²SCAN+rVV10 single point, 25 runs (8 atoms, 128 k-points): 17 to 28 s each on 4 vCPUs (AMD EPYC), summing to 10 min.", "Our DFT code, r²SCAN+rVV10 single point, 53 runs (16 atoms): from 9 s (4×4×4 k-mesh) to 20 s (64 k-points) on 16 vCPUs, summing to 13 min.", "Our DFT code, r²SCAN DFPT permittivity and Born charges with their ground state (8 atoms, 120 k-points, further k-points of its own for the field's response): 28 s on 16 vCPUs (AMD EPYC).", "phonopy, phonon spectrum and thermal properties from given force constants (8 atoms): 2 s on 4 vCPUs (AMD EPYC).", "phonopy, phonon density of states from given force constants (8 atoms): 2 s on 4 vCPUs (AMD EPYC).", "phonopy, phonon dispersion from given force constants (8 atoms): 1 s on 4 vCPUs (AMD EPYC).", "Together these used 4.2 vCPU-hours."]}}